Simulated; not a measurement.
{"property": "capture of carriers at a defect's level", "host": "α-Al₂O₃", "formula": "Al2O3", "space_group": "R-3c", "defect": "Cl on a site of O next to a vacancy of O", "symbol": "Cl_O–v_O", "level": "(+2/+1)", "method": "Every value is calculated by DFT, and not measured, in our plane-wave PAW DFT code. Each is under its method's name: the screened hybrid HSE06; DD-r²SCAN, which is r²SCAN with a share of 1/ε∞ = 0.322 of unscreened exact exchange; the middle-range hybrid HISS; or plain r²SCAN, whose gap is too narrow. The cell has 190 sites, on r²SCAN's lattice, with one mean-value k-point and smooth cutoffs centred on 510 eV (HSE06 and HISS) and 540 eV (DD-r²SCAN and r²SCAN). Each charge's start came from a search of many sites, shapes and spins in r²SCAN and HSE06, on an earlier build. HSE06 relaxed those starts. To find two states that a downhill path joins, one charge's structure is then given the other charge and relaxed. Each method relaxed both states at those spins, and followed each along the line through the minima, with closed shells kept unpolarised. Lower electronic states were searched for at both minima's structures, and not at the other points. The points take a looser SCF tolerance than the default, which moved a test's energy by under 0.2 meV. Where the carrier leaves its orbital on the defect, the difference of the two curves is extended as a straight line. Levels have Kumagai and Oba's correction (Phys. Rev. B 89, 195205), and count from that method's own band edges. The ions beyond the cell are added, as a second vibration that a point charge displaces, to the relaxation energies, Huang–Rhys factors, light, barriers and cross-sections. Cross-sections follow Alkauskas, Yan and Van de Walle (Phys. Rev. B 90, 075202), on each method's anharmonic curves. All take HSE06's electron–phonon coupling with the bands within 26 meV of the edge, uncorrected for the cell's charge, and a point charge's Sommerfeld factor at HSE06's harmonic mean mass. That analysis is by our own code. There is no spin–orbit coupling, dispersion term, vibrational entropy or narrowing of the gap by vibrations.", "lab_check": {"result": "This kind missed most of the marks that were set before it was compared with measurements. Only its levels passed. The figures are HSE06's, mostly for Si, Ge and GaN, and no gate oxide or silicon nitride was checked.", "levels": "Passed in HSE06 and DD-r²SCAN, and missed in the other two. 55 of 57 were found, and missed by 0.13 eV on average (10% of the gap), and by up to 0.67. DD-r²SCAN's missed by 0.13, HISS's by 0.18 and r²SCAN's by 0.28. Differences within a host missed by 0.14 eV, which is 90% of their mean size, though those over 0.2 eV had the right sign in 93% of pairs. The only three in oxides (Ga₂O₃ and ZnO) were all about 0.4 eV too shallow (34 to 71% of their depth). HSE06's gaps of GaN and AlN are 8% too narrow, and the other hybrids' 5 to 16% too wide. Oxides' gaps may be further off.", "relaxation_energies": "Missed. 20 were too large by 0.17 eV on average (53% of the measured mean), as an offset and not a factor, and the other hybrids' were larger still. In GaN about 0.07 eV of that comes from how the measured ones are defined. Changes within a host were good to 28%, and those over 0.1 eV had the right sign in 96% of pairs. Ten phonon energies were 37% too low, largely as they leave out the ions beyond the cell.", "light": "Missed. All 16 energies were too low, by 0.45 eV on average (17%; DD-r²SCAN's missed by 12% and HISS's by 11%) and by up to 1.3 in ZnO, though changes over 0.2 eV within a host all had the right sign. Ten widths in GaN were within 11% on average, but their order was unreliable.", "cross_sections": "Missed badly. 30 of 44 got a value. The 16 that release under three times their relaxation energy were off by a median factor of 10, and by up to 10⁵. The other 14 were off by a median factor of about 6,000, and by up to 10¹⁰ or more, nearly all too low, as were all 7 at attractive centres.", "barriers": "Missed. The cross-sections' own had a value for only 11, which missed by 0.02 eV on average, or as much as their size. Of the 16 classical barriers on the curves, 8 were under 0.1 eV, and the rest were 0.12 to 2.3 eV. So a high barrier or a small cross-section here doesn't show that the real capture is slow."}, "known_error": "A random sample, of 69 levels of 25 defects, was repeated in HSE06 in a cell about twice as large, at one k-point. In gaps over 2 eV the levels moved by 0.3% of the gap on average, the relaxation energies by 1.5% of their mean and the barriers by 5% of theirs. In narrower gaps those were 1.3%, 7% and 27%, the last mostly in a few cases. Cross-sections typically moved under twofold, but at worst by over 10⁵ (in Ge). By the later, fuller set of those repeats, about one in nine distances between the minima, and one in seven Huang–Rhys factors, moved by 10% or more. Searching 26 crossings in all coordinates changed their barriers by about 20% of their mean, and lowered 5 by over 0.1 eV. In a small cell, VASP's HSE06 repeated 172 sums of the two relaxation energies to 0.3% of their mean in the wider gaps, and to 0.5% in the narrower. In one more it ended in another electronic state, and was 55% higher. A barrier that rests on an extended curve is rough. Searching 61 defects again, with three times the random moves, found a lower state at 7 of their 183 stable charges (4%).", "definitions": "Q is the mass-weighted distance along the straight line from the higher charge's minimum (x = 0) to the lower's (x = 1). A charge's relaxation energy is its energy at the other's structure above its own minimum. Its phonon energy is from the cell's curvature along Q about that minimum, and its Huang–Rhys factor counts the phonons in its relaxation. A barrier on the curves is the least classical energy at which the two states meet, with the carrier at its band's edge. Tunnelling or a crossing off the line can make a real activation energy far lower, and a repulsive centre's field adds to it. Marcus's is (released − λ)²/4λ, for the mean relaxation energy λ, where the two are within twofold. A capture is inverted if it releases more than the final charge's relaxation energy. Light's energies are vertical ones, between the level and that band's edge. They're given where they lie in the gap and both charges keep the carrier on the defect, and don't show that it glows. A width is at half height, for a Gaussian. It takes one vibration along the line for all those in the cell, and so is narrower than they would give wherever soft and stiff ones both take part. A cross-section is for direct capture by many phonons alone, into one final structure, and is the coefficient over √(3kT/m), with the density-of-states mass. It leaves out capture through excited or hydrogen-like states, other vibrations, Auger capture and light, so a real one can be far larger. The carrier is taken to be in its band, though many oxides trap holes by themselves. A host's atom between the sites, with an empty site beside it, has sometimes just swung aside by about 1 Å, with its bonds whole. A small v is a vacancy.", "notes_with_values_in_HSE06_unless_they_name_another_method": ["Some of these results are doubtful; see the notes after them."], "band_gap_eV": {"HSE06": 8.11, "DD-r²SCAN": 10.15, "HISS": 9.45, "r²SCAN": 7.15}, "level_above_valence_band_eV": {"HSE06": 3.43, "DD-r²SCAN": 4.67, "HISS": 4.19, "r²SCAN": 2.69}, "distance_between_the_minima_u½Å": {"HSE06": 3.45, "DD-r²SCAN": 3.48, "HISS": 3.47, "r²SCAN": 3.39}, "longest_move_of_an_atom_Å": {"HSE06": 0.59, "DD-r²SCAN": 0.6, "HISS": 0.6, "r²SCAN": 0.58}, "part_of_each_relaxation_energy_from_ions_beyond_the_cell_eV": 0.39, "states": [{"charge": 2, "net_spin_μB": 1, "structure_in_HSE06": "One Cl lies on a 4-fold site of O, with 4 Al at 2.12 to 2.30 Å and 7 O at 2.66 to 2.74 Å. A 4-fold site of O is empty, 2.68 Å from the Cl.", "relaxation_energy_eV": {"HSE06": 1.97, "DD-r²SCAN": 2.08, "HISS": 2.1, "r²SCAN": 1.9}, "phonon_energy_meV": {"HSE06": 45, "DD-r²SCAN": 46, "HISS": 46, "r²SCAN": 45}, "Huang_Rhys_factor": {"HSE06": 39.0, "DD-r²SCAN": 40.0, "HISS": 40.0, "r²SCAN": 37.0}}, {"charge": 1, "net_spin_μB": 0, "structure_in_HSE06": "One Cl lies on a 4-fold site of O, with 4 Al at 2.15 to 2.29 Å and 8 O at 2.64 to 2.77 Å. A 4-fold site of O is empty, 2.67 Å from the Cl. Of the host's other atoms, these have drawn together: Al–Al from 3.22 to 2.70 Å. Of the host's other atoms, these have drawn apart: Al–O from 1.97 to 2.56 Å. Only an atom's twelve nearest neighbours are counted, and others may be as near as the last.", "relaxation_energy_eV": {"HSE06": 1.81, "DD-r²SCAN": 1.85, "HISS": 1.89, "r²SCAN": 1.76}, "phonon_energy_meV": {"HSE06": 39, "DD-r²SCAN": 39, "HISS": 39, "r²SCAN": 38}, "Huang_Rhys_factor": {"HSE06": 40.0, "DD-r²SCAN": 41.0, "HISS": 42.0, "r²SCAN": 39.0}}], "electron_capture": {"reaction": "Cl_O–v_O(+2) + e⁻ → Cl_O–v_O(+1)", "centre": "attractive", "energy_released_eV": {"HSE06": 4.69, "DD-r²SCAN": 5.48, "HISS": 5.26, "r²SCAN": 4.46}, "barrier_on_the_curves_eV": {"HSE06": "over 2.5", "DD-r²SCAN": "over 2.5", "HISS": "over 2.5"}, "Marcus's_barrier_eV": {"HSE06": 1.04, "DD-r²SCAN": 1.57, "HISS": 1.34, "r²SCAN": 0.94}, "emitted_light_eV": {"HSE06": 2.88, "DD-r²SCAN": 3.63, "HISS": 3.37, "r²SCAN": 2.69}, "its_width_at_0_K_eV": {"HSE06": 0.63, "DD-r²SCAN": 0.64, "HISS": 0.64, "r²SCAN": 0.63}, "absorbed_light_that_frees_the_carrier_eV": {"HSE06": 6.65, "DD-r²SCAN": 7.56, "HISS": 7.35, "r²SCAN": 6.36}, "doubts_on_the_cross_section": "An attractive centre often captures much faster through its hydrogen-like states.", "direct_multiphonon_cross_section_at_300_K_cm²": {"HSE06": "under 1e-24", "DD-r²SCAN": "under 1e-24", "HISS": "under 1e-24", "r²SCAN": 1.9e-24}, "in_HSE06": {"coupling_eV_per_u½Å": 0.064, "coupling_taken_at": "Cl_O–v_O(+1)", "Sommerfeld_factor_at_300_K": 20.0}}, "hole_capture": {"reaction": "Cl_O–v_O(+1) + h⁺ → Cl_O–v_O(+2)", "centre": "repulsive", "energy_released_eV": {"HSE06": 3.43, "DD-r²SCAN": 4.67, "HISS": 4.19, "r²SCAN": 2.69}, "Marcus's_barrier_eV": {"HSE06": 0.31, "DD-r²SCAN": 0.93, "HISS": 0.61, "r²SCAN": 0.1}, "emitted_light_eV": {"HSE06": 1.46, "DD-r²SCAN": 2.59, "HISS": 2.09, "r²SCAN": 0.79}, "its_width_at_0_K_eV": {"HSE06": 0.68, "DD-r²SCAN": 0.7, "HISS": 0.71}, "absorbed_light_that_frees_the_carrier_eV": {"HSE06": 5.24, "DD-r²SCAN": 6.52, "HISS": 6.08, "r²SCAN": 4.46}, "doubts_on_the_cross_section": "The coupling along the line is very weak, as it is where symmetry forbids it, so other vibrations, or a band just past the edge, may carry the capture. With the coupling at Cl_O–v_O(+1) instead, HSE06 gives under 1e-24 cm².", "direct_multiphonon_cross_section_at_300_K_cm²": {"HSE06": 4e-23, "DD-r²SCAN": "under 1e-24", "HISS": "under 1e-24", "r²SCAN": 9.8e-21}, "in_HSE06": {"coupling_eV_per_u½Å": 0.0021, "coupling_taken_at": "Cl_O–v_O(+2)", "Sommerfeld_factor_at_300_K": 0.0013, "coefficient_at_300_K_cm³_per_s": 3.2e-16, "cross_section_cm²": {"150 K": 2.1e-24, "450 K": 2.9e-22}, "its_activation_energy_near_300_K_eV": 0.12}}, "agreement_between_methods": {"the_level_lies": {"in the gap's lower half": "HSE06, DD-r²SCAN, HISS and r²SCAN"}, "the_lower_barrier_on_the_curves_is": {"the hole's": "HSE06, DD-r²SCAN, HISS and r²SCAN"}, "the_electron's_capture_is": {"inverted": "HSE06, DD-r²SCAN, HISS and r²SCAN"}, "the_hole's_capture_is": {"inverted": "HSE06, DD-r²SCAN, HISS and r²SCAN"}, "range_of_λ_among_the_hybrids_as_percent_of_its_mean": 5}, "atoms_in_HSE06": {"orbital_that_takes_the_carrier": "By Löwdin's projections at x = 0.4 and one k-point, which can make like atoms differ, it has 27% on Al1 (mostly p), 18% on Al2 (mostly p), 10% on Al3 (mostly p) and 9% on Al4 (mostly p), and 1% on the half of the atoms that is furthest from the defect.", "bonds_and_near_distances_that_change_most_Å_from_+2_to_+1": ["Al1–O2 1.887 → 2.564", "Al1–Al2 3.332 → 2.701", "Al1–Al4 3.881 → 3.325", "Al1–Al3 2.939 → 2.662", "Al1–O1 1.944 → 2.104", "Al8–O2 2.027 → 1.901", "Al7–O2 1.898 → 1.812", "Al8–O3 2.090 → 2.007", "Al1–Cl1 2.117 → 2.191"], "shortest_distances_between_a_vacancy's_neighbours_Å": ["Al–Al 2.81 → 2.73 (2.65 in the perfect crystal)", "Al–Al 2.94 → 2.66 (2.79 in the perfect crystal)", "Al–Al 2.97 → 2.83 (2.79 in the perfect crystal)", "Al–Al 3.33 → 2.70 (3.22 in the perfect crystal)", "Al–Al 3.88 → 3.32 (3.50 in the perfect crystal)", "Al–Al 3.71 → 3.60 (3.50 in the perfect crystal)"], "columns": "atom | place at x = 0, in Å from the defect's middle | move to x = 1, in Å | moments at x = 0 and 1, in μB | Bader charges likewise", "nearest_atoms": ["Cl1 | 1.13 0.72 -0.01 | -0.02 0.02 0.07 | 0.04 0.00 | -0.95 -0.95", "Al1 | -0.66 0.85 1.12 | -0.28 -0.39 -0.34 | 0.20 0.00 | 2.22 1.22", "Al2 | -2.89 -0.60 -0.89 | 0.08 -0.03 0.04 | 0.19 0.00 | 2.35 2.47", "Al3 | -0.37 -2.06 1.41 | -0.01 -0.01 -0.02 | 0.12 0.00 | 2.53 2.55", "Al4 | -0.37 -2.08 -1.41 | -0.02 0.04 0.06 | 0.10 0.00 | 2.55 2.55", "Al5 | 2.11 -0.89 -1.00 | -0.01 0.03 0.02 | 0.01 0.00 | 2.57 2.57", "Al6 | 2.07 2.22 -1.45 | -0.01 0.00 0.04 | 0.00 0.00 | 2.58 2.58", "Al7 | 2.02 2.25 1.45 | -0.05 0.00 0.05 | 0.00 0.00 | 2.58 2.58", "O1 | 0.24 -0.50 2.19 | 0.01 -0.04 0.00 | 0.04 0.00 | -1.75 -1.74", "O2 | 0.30 2.03 2.23 | 0.04 0.05 0.06 | 0.00 0.00 | -1.72 -1.70", "O3 | -1.98 0.81 2.26 | 0.03 -0.02 -0.04 | 0.02 0.00 | -1.74 -1.74", "Al8 | -0.41 0.77 3.64 | 0.02 0.03 -0.16 | 0.00 0.00 | 2.58 2.59"]}, "curves_in_HSE06": {"columns": "x | Q in u½Å | the cell's energy in eV above its own minimum, of Cl_O–v_O(+2) | of Cl_O–v_O(+1). Brackets mark a point that the curve leaves out, as one charge's electrons are changing their state there or before it, and a dash one that wasn't obtained.", "points": ["-0.66 | -2.26 | 2.681 | 5.700", "-0.53 | -1.83 | 1.468 | 4.219", "-0.39 | -1.34 | 0.650 | 3.072", "-0.26 | -0.90 | 0.247 | 2.351", "0.00 | 0.00 | 0.000 | 1.413", "0.20 | 0.69 | 0.090 | 0.937", "0.60 | 2.07 | 0.627 | 0.277", "0.80 | 2.76 | 1.040 | 0.077", "1.00 | 3.45 | 1.571 | 0.000", "1.28 | 4.41 | 2.567 | 0.187", "1.49 | 5.13 | 3.564 | 0.632", "1.70 | 5.87 | 4.841 | 1.432", "1.91 | 6.59 | (6.358) | 2.636"]}, "host_crystal": {"primitive_cell_Å": ["-4.7596 0.0000 0.0000", "2.3798 -4.1219 0.0000", "-2.3798 1.3740 4.3321"], "supercell_matrix": [[-2, -3, -1], [0, 2, -1], [3, 0, -1]], "nearest_image_Å": 12.7, "means_over_directions_in_r²SCAN": {"optical_permittivity": 3.1, "static_permittivity": 10.1, "mean_longitudinal_optical_phonon_meV": 108}, "masses_of_one_band_and_valley_in_HSE06": {"electron": {"density_of_states": 0.38, "harmonic_mean": 0.38}, "hole": {"density_of_states": 2.1, "harmonic_mean": 0.9}}}, "notes_on_the_results": {"notes_with_values_in_HSE06_unless_they_name_another_method": ["This Cl_O–v_O(+2) lies 0.13 eV above the lowest that was found at that charge, and so is metastable. The level between the two charges' lowest states is at 3.56 eV from the valence band's edge.", "In the search for starts this pair at +2 lay above its separated parts at every Fermi level, so there it isn't bound, and would last only while they can't move.", "In HSE06 the bound on the electron's barrier holds only on this straight line. Two parabolas with the mean relaxation energy would cross at under half that height, so a bent path may be far lower."]}, "run_times": ["HSE06 relaxation and search for lower electronic states in our DFT code, 4 runs (189 atoms): 20 to 26 s each on one H100.", "HSE06 in our DFT code: both charges' relaxations, the points of both curves, and the searches for lower electronic states (189 atoms): 142 s on one H100.", "HSE06 relaxation of the perfect supercell, and band edges in the primitive cell, in our DFT code (190 atoms): 22 s on one H200.", "HSE06 electron–phonon couplings with the band edges in our DFT code (189 atoms): 116 s on one H100.", "DD-r²SCAN in our DFT code: both charges' relaxations, the points of both curves, and the searches for lower electronic states (189 atoms): 186 s on one H100.", "DD-r²SCAN relaxation of the perfect supercell, and band edges in the primitive cell, in our DFT code (190 atoms): 14 s on one H200.", "HISS in our DFT code: both charges' relaxations, the points of both curves, and the searches for lower electronic states (189 atoms): 183 s on one H100.", "HISS relaxation of the perfect supercell, and band edges in the primitive cell, in our DFT code (190 atoms): 28 s on one H200.", "r²SCAN in our DFT code: both charges' relaxations, the points of both curves, and the searches for lower electronic states (189 atoms): 746 s on 32 vCPUs (Intel Xeon 6975P-C).", "r²SCAN relaxation of the perfect supercell, and band edges in the primitive cell, in our DFT code (190 atoms): 12 s on 32 vCPUs (AMD EPYC)."]}